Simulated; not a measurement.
{"series": "CHCNH2*, on the clean faces of conductors", "what_changes": "the face", "about": "These values are gathered from the members' own records, and the series may have further members that aren't given here. A pair of members is compared in the methods that have both. The methods disagree on it if two put it in opposite orders, each by more than any stated margin, and it's otherwise too close to tell if one is within that margin. Signs are counted likewise. A percentage is null where the mean size is within the margin. Agreement between methods doesn't show that they're right.", "quantities": [{"quantity": "the energy of CHCNH2(g) → CHCNH2*, in eV", "methods_and_checks": ["Plane-wave PAW DFT. rev-vdW-DF2 made the structures and vibrations, from starts that learned potentials proposed, and r²SCAN+rVV10, optB88-vdW and RPBE are single points on those structures. optB88-vdW is close kin to rev-vdW-DF2, so their agreement shows little, and RPBE has no dispersion, so it binds large fragments too weakly. A star marks what is adsorbed. Each fragment is alone in its cell on a clean face, where a film that grows is crowded and rough. Energies are electronic, with no zero-point energy unless they say so. Against 9 binding energies of H, O and small molecules on Ru, Rh and Ir, derived from measurements, the mean absolute error was 0.33 eV (29% of the mean size) in rev-vdW-DF2, 0.49 (43%) in r²SCAN+rVV10, 0.33 (29%) in optB88-vdW and 0.29 (25%) in RPBE. In rev-vdW-DF2, all of them were too strong. RPBE's error is mostly that of NH₃ and two alkanes, which it binds too weakly or not at all. In rev-vdW-DF2, 7 differences between them of over 0.2 eV (0.61 on average) were 25% off, and 100% had the right sign. So rev-vdW-DF2 missed our pass mark (0.2 eV and 25%, with differences under 50% off and 85% right in sign). Trends between faces are barely tested. No measured case had a halogen, a precursor or a large ligand, or was on Mo or a compound."], "members": [{"member": "Co(0001)", "rev-vdW-DF2": -3.13, "r²SCAN+rVV10": -3.29, "optB88-vdW": -2.98, "RPBE": -2.11}, {"member": "CoSi₂(110)", "rev-vdW-DF2": -2.92, "r²SCAN+rVV10": -3.28, "optB88-vdW": -2.85, "RPBE": -2.12}, {"member": "NiSi(111)", "rev-vdW-DF2": -3.22, "r²SCAN+rVV10": -3.56, "optB88-vdW": -3.15, "RPBE": -2.48}, {"member": "η₂-CuAl(001)", "rev-vdW-DF2": -2.63, "r²SCAN+rVV10": -2.66, "optB88-vdW": -2.73, "RPBE": -1.97}, {"member": "θ-CuAl₂(101)", "rev-vdW-DF2": -2.52, "r²SCAN+rVV10": -2.75, "optB88-vdW": -2.55, "RPBE": -1.83}], "agreement": {"margin": 0.05, "all methods but RPBE": {"on_each_member's_sign": {"agree": 5, "disagree": 0}, "on_each_pair's_order": {"agree": 8, "disagree": 1, "too_close_to_tell": 1}}, "all methods": {"on_each_member's_sign": {"agree": 5, "disagree": 0}, "on_each_pair's_order": {"agree": 8, "disagree": 1, "too_close_to_tell": 1}}, "r²SCAN+rVV10 against rev-vdW-DF2": {"on_each_member's_sign": {"agree": 5, "disagree": 0}, "on_each_pair's_order": {"agree": 8, "disagree": 1, "too_close_to_tell": 1}, "mean_difference": -0.224, "mean_absolute_difference_as_percent_of_the_mean_size": 7.8, "mean_absolute_difference_in_changes_between_members_as_percent_of_their_mean_size": 44.2}, "optB88-vdW against rev-vdW-DF2": {"on_each_member's_sign": {"agree": 5, "disagree": 0}, "on_each_pair's_order": {"agree": 10, "disagree": 0}, "mean_difference": 0.032, "mean_absolute_difference_as_percent_of_the_mean_size": 2.9, "mean_absolute_difference_in_changes_between_members_as_percent_of_their_mean_size": 31.6}, "RPBE against rev-vdW-DF2": {"on_each_member's_sign": {"agree": 5, "disagree": 0}, "on_each_pair's_order": {"agree": 9, "disagree": 0, "too_close_to_tell": 1}, "mean_difference": 0.782, "mean_absolute_difference_as_percent_of_the_mean_size": 27.1, "mean_absolute_difference_in_changes_between_members_as_percent_of_their_mean_size": 43.7}}}]}